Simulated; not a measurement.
{"formula": "CaPdZnGa2", "space_group": "I-4m2", "property": "plasma frequency and Fermi velocity", "method": {"name": "r²SCAN", "program": "The DFT code and BoltzTraP2 26.3.1", "known_error": "In our tests on 28 metals, its plasma frequencies missed the measured ones by 13% in the median and were mostly too high, most of all in the magnets Fe and FeSn, at 1.7 and 2.6 times the measured."}, "notes": ["BoltzTraP2 interpolated the bands from 525 irreducible k-points. The sums over the Fermi surface are at 300 K, without spin–orbit coupling. The plasma frequency is Drude's, unscreened. All electrons are taken to have one mean free path λ, which isn't calculated. Correlations that make electrons heavier are left out."], "values": {"plasma_frequency_eV": 6.22, "rms_fermi_velocity_1e5_m_per_s": 7.98, "resistivity_times_mean_free_path_1e-16_ohm_m2": 10.5, "lowest_plasma_frequency_eV": 6.17, "highest_plasma_frequency_eV": 6.3, "resistivity_times_mean_free_path_along_best_axis_1e-16_ohm_m2": 10.1, "resistivity_times_mean_free_path_along_worst_axis_1e-16_ohm_m2": 11.4}, "structure": {"cell": {"a": 4.24, "c": 10.481}, "sites": [["Ca", "2a", 0, 0, 0], ["Pd", "2c", 0, 0.5, 0.25], ["Zn", "2d", 0, 0.5, 0.75], ["Ga", "4e", 0, 0, 0.3797]], "relaxed_in": "r²SCAN", "starting_structure": "a calculated one from the Alexandria database"}, "ground_state": {"method": "r²SCAN", "program": "dft", "energy_above_hull_meV_per_atom": 42, "magnetic_order": "none"}, "notes_on_the_results": {"notes": ["The plasma frequency is 6.17 eV in the ab plane and 6.30 along c, with a root mean square of 6.22. On their own k-mesh, these sums have 0.44 states per eV and atom at the Fermi level.", "The resistivity times λ is 10.1 × 10⁻¹⁶ Ω m² in the ab plane and 11.4 along c, with a harmonic mean of 10.5."]}, "run_times": {"this_property": ["r²SCAN single point with band energies, 4 runs (5 atoms, 512 k-points): from 14 s (bands at 89 k-points) to 25 s (bands at 320 k-points) on 4 vCPUs (AMD EPYC), summing to 80 s.", "r²SCAN single point with band energies (5 atoms, 512 k-points, bands at 525 k-points): 12 s on 16 vCPUs (AMD EPYC).", "BoltzTraP2, band interpolation and Boltzmann transport, 3 runs (5 atoms, 4 bands): from 9 s (89 irreducible k-points) to 10 s (525 irreducible k-points) on 4 vCPUs (AMD EPYC), summing to 28 s.", "Together these used 10 vCPU-minutes."]}}